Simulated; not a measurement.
{"formula": "Li4TiSe4", "space_group": "I-42m", "property": "Bader charges", "method": {"name": "r²SCAN, with Bader's analysis of the density", "program": "our DFT code", "known_error": "In our tests on over 100 crystals, our DFT code's and VASP's mean charges of an element differed by 0.01 e in the median, and by about 0.3 e at most, in perchlorates, where our DFT code's match a calculation with all the electrons."}, "notes": ["A Bader charge is not an oxidation state: in a salt it's usually smaller, and in an alloy it also counts how the atoms share the space.", "Our own script averages the atoms' charges, and gives any maximum of the density on a bond between two like atoms of a non-metal or metalloid to those atoms.", "The remaining notes are on the crystal's structure and ground state.", "The gap in r²SCAN is typically 20 to 30% too narrow, by our tests."], "values": {"mean_charges_e": {"Li": 0.89, "Ti": 1.66, "Se": -1.3}, "mean_basin_volumes_Å3": {"Li": 4.0, "Ti": 10.8, "Se": 46.2}}, "structure": {"cell": {"a": 6.129, "c": 11.284}, "sites": [["Li", "4c", 0, 0.5, 0], ["Li", "4e", 0, 0, 0.2793], ["Ti", "2a", 0, 0, 0], ["Se", "8i", 0.2232, 0.2232, 0.1222]], "relaxed_in": "r²SCAN", "starting_structure": "a calculated one, made by putting other elements into a structure from the Materials Project or the Crystallography Open Database and relaxing it with the learned potential PET-OMat"}, "ground_state": {"method": "r²SCAN", "program": "our DFT code", "energy_above_hull_meV_per_atom": 20, "magnetic_order": "none"}, "run_times": {"this_property": ["Our DFT code, r²SCAN single point with Bader charges (9 atoms, 200 k-points): 19 s on 4 vCPUs (Intel Xeon)."]}}